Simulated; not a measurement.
{"formula": "Zn8TeSe7", "space_group": "F-43m", "property": "quasiparticle band gap", "method": {"name": "G₀W₀ from r²SCAN, without phonons or spin–orbit coupling, but for the values that name the coupling", "program": "dft", "known_error": "In our tests on 16 semiconductors with heavy atoms, none an oxide, G₀W₀ from r²SCAN missed the measured band gap by 0.2 eV on average without spin–orbit coupling, and by 0.13 with it."}, "notes": ["Whether the gap is direct is left open, since the calculated cell is nearly 8 copies of a smaller one, whose bands it folds together.", "For the gap with spin–orbit coupling, each band edge is moved as the coupling moves it in r²SCAN.", "The DFT code gives the quasiparticle levels, and our own scripts extrapolate them in plane waves and k-points and interpolate them onto a denser mesh of k-points."], "structure": {"cell": {"a": 11.449}, "sites": [["Zn", "16e", 0.1299, 0.1299, 0.1299], ["Zn", "16e", 0.6247, 0.6247, 0.6247], ["Te", "4a", 0, 0, 0], ["Se", "4b", 0.5, 0.5, 0.5], ["Se", "24g", 0.5005, 0.25, 0.25]], "relaxed_in": "r²SCAN", "starting_structure": "an ordered model of a disordered alloy, made by putting other elements into a structure from the Materials Project or the Crystallography Open Database and relaxing it with the learned potential PET-OMat"}, "values": {"band_gap_eV": 2.4, "gap_type": null, "least_direct_gap_eV": null, "numerical_error_eV": 0.06, "quasiparticle_weight_at_valence_top": 0.78, "quasiparticle_weight_at_conduction_bottom": 0.81, "gap_between_the_same_states_in_r²SCAN_eV": 1.6, "gap_between_the_same_states_with_bare_exchange_eV": 7.9, "band_gap_with_spin_orbit_eV": 2.24}, "ground_state": {"method": "r²SCAN", "program": "dft", "energy_above_hull_meV_per_atom": 13, "band_gap_eV": 1.6, "band_gap_with_spin_orbit_eV": 1.44, "magnetic_order": "none"}, "notes_on_the_results": {"notes": ["On 32 k-points, with the screening and the empty bands cut off at 100 eV, G₀W₀'s gap is an unconverged 2.41 eV. Extrapolating the mesh, from 16 and 32 points, changes that by +0.02 eV. Extrapolating the basis, by runs with harder PAW files and cutoffs of up to 260 eV on a coarser mesh, and by a remainder that is fitted to higher cutoffs in small cells, changes it by −0.03 eV. The numerical error is about ±0.06 eV, mostly from the basis."]}, "run_times": {"this_property": ["G₀W₀@r²SCAN quasiparticle energies with their ground state, 5 runs (16 atoms): from 18 s (1 k-point, 964 bands, 100 eV screening cutoff) to 76 s (16 k-points, 964 bands, 100 eV screening cutoff) on 4 vCPUs, summing to 3.4 min.", "G₀W₀@r²SCAN quasiparticle energies with their ground state, 2 runs (16 atoms): 50 s (1 k-point, 3,716 bands, 260 eV screening cutoff) and 68 s (32 k-points, 964 bands, 100 eV screening cutoff) on 16 vCPUs (AMD EPYC).", "r²SCAN single point with band energies, 2 runs (16 atoms, 3×3×3 k-mesh, bands at 1 k-point): 10 to 11 s each on 4 vCPUs (AMD EPYC).", "r²SCAN+SOC single point with band energies (16 atoms, 3×3×3 k-mesh, with a search for the band edges over many further k-points): 16 s on 16 vCPUs (AMD EPYC).", "Together these used 51 vCPU-minutes."]}}